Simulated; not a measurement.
{"formula": "NaBS2O8", "space_group": "P2/c", "property": "point defect", "of": {"defect": "Ca on Na's site"}, "method": {"name": "r²SCAN supercell at one k-point, searched from several starting structures in PBEsol, relaxed in VASP, given its energies by single points in our DFT code, corrected for its size, and set against HSE06's band edges", "program": "VASP 6.6.1 for the supercells' structures, with our DFT code for their energies, our DFT code for the band edges and the permittivity, and pydefect 0.10.1 for the correction", "known_error": "Twenty donors' levels were 0.15 eV from measured ones on average, but the seven deeper than 0.1 eV were 0.4 off and the worst 1.4; formation energies were 0.5 eV off for Schottky and Frenkel pairs, nearly all in halides, and a like calculation of neutral oxygen vacancies was 0.8 eV off. All those tests but the oxygen vacancies' had VASP's energies for the supercells, and not our DFT code's. The cells weren't relaxed again in our DFT code, which would usually change the energies only slightly."}, "notes": ["Charges from +1 to −1 were calculated, in a supercell of 96 atoms whose images lie 11.0 Å apart. There, at one mean-value k-point, away from Γ, VASP relaxed 14 defect structures with PBEsol, and then, with r²SCAN, the best at each charge that the defect held. A relaxation stops, often at its first step in the second functional, once it is predicted to gain under 4 meV more in the first or 8 meV in the second, and that gain is counted. One that runs out of steps may have up to 50 meV left. The size correction (after Kumagai and Oba) uses a static permittivity of 3.4 to 5.9 by axis.", "This Ca has its usual valence at a charge of +1, so at −1 the last electrons may be trapped on the host's atoms beside it. Only the nearest neighbours are listed, so longer bonds may be left out. HSE06 often makes so wide a gap too narrow, by a few tenths of an eV or, in the widest, by over 2 eV, so levels may lie further from one edge or both than is given, and one just inside the true gap may be missed. The edges' error also passes into the formation energies of charged states, and of those with a shallow or localised carrier.", "The remaining notes are on the crystal's structure and ground state.", "The gap in r²SCAN is typically 20 to 30% too narrow, by our tests."], "values": {"host_band_gap_eV": 8.24, "stable_charges": [1, -1], "transition_levels": [{"charges": "+1/-1", "above_valence_band_eV": 4.88, "below_conduction_band_eV": 3.37}], "formation_energy_with_fermi_level_at_valence_band_top_eV": {"+1": -2.44, "0": 3.41, "-1": 7.31}, "formation_energy_with_fermi_level_in_mid_gap_eV": 1.68, "growth_for_these_energies": {"favours_the_defect": "most", "chemical_potentials_from_elements_at_0_K_eV": {"Ca": -7.61, "Na": -3.85}, "in_equilibrium_with": ["elemental S", "solid B₂O₃ from the Materials Project", "solid CaSO₄ from the Materials Project", "solid CaB₂S₃O₁₃ (structure by analogy)"]}}, "structure": {"cell": {"a": 5.513, "b": 7.535, "c": 7.77, "beta": 108.78}, "sites": [["Na", "2e", 0, 0.066, 0.25], ["B", "2f", 0.5, 0.5457, 0.25], ["S", "4g", 0.3685, 0.2746, 0.0051], ["O", "4g", 0.1628, 0.1535, 0.9927], ["O", "4g", 0.3224, 0.4422, 0.1038], ["O", "4g", 0.3257, 0.3406, 0.8111], ["O", "4g", 0.3747, 0.2121, 0.4131]], "relaxed_in": "r²SCAN", "starting_structure": "a calculated one from the Materials Project"}, "ground_state": {"method": "r²SCAN", "program": "our DFT code", "energy_above_hull_meV_per_atom": 0, "magnetic_order": "none"}, "notes_on_the_results": {"notes": ["Aligned by the mean electrostatic potential, HSE06's valence-band top lies 0.87 eV below r²SCAN's, and its conduction-band bottom 0.36 eV above r²SCAN's, whose gap is 7.01 eV with the supercell's settings. Unless it is said below, a deep level stays put while those edges move, so its depth changes by that edge's shift.", "The formation energies and levels are from single points in our DFT code with r²SCAN, at the same k-point, on the structures that VASP relaxed: the perfect cell's and the defect's at charges of +1, 0 and −1. The elements' energies are our DFT code's too, as the chemical potentials are. The structures, the spins and the orbitals that decide which states count are VASP's. So are r²SCAN's own gap and band edges above.", "The level (+1/−1) takes more than one electron at once (negative U), and there the charge 0 lies 0.98 eV higher.", "At a charge of +1, it has 6 O at 2.32 to 2.45 Å, where Na had 6 O at 2.32 to 2.53 Å. At a charge of −1, it has 5 O at 2.24 to 2.59 Å, where Na had 6 O at 2.32 to 2.53 Å (of which 2 O are now 2.85 to 3.10 Å away), and lies 1.0 Å off the site, and 2 O atoms have moved 1.0 to 1.2 Å off their sites.", "O₂ is taken as no richer than at 1000 K and 1 bar, and all else is at 0 K. With the Fermi level less than 2.44 eV above the valence-band top, or less than 0.93 eV below the conduction-band bottom, its energy is below zero, so it would form until it had pushed the Fermi level back."]}, "run_times": {"this_property": ["Our DFT code, r²SCAN single point (24 atoms, 36 k-points): 21 s on 4 vCPUs (Intel Xeon).", "Our DFT code, HSE06 single point (24 atoms, 20 k-points): 26 s on 16 vCPUs (AMD EPYC).", "Our DFT code, r²SCAN single point with band energies (24 atoms, 72 k-points, bands at 4 k-points): 4 s on 16 vCPUs (AMD EPYC).", "Our DFT code, r²SCAN DFPT Γ-point phonons, permittivity and Born charges with their ground state (24 atoms, 36 k-points, further k-points of its own for the field's response): 44 s on 16 vCPUs (AMD EPYC).", "pydefect, finite-size charge corrections, 13 runs: 2 to 5 s each on 4 vCPUs (Intel Xeon), summing to 38 s.", "Our DFT code, r²SCAN single point, 4 runs (96 atoms, 1 k-point): from 21 s to 89 s (spin-polarised) on 4 vCPUs (Intel Xeon), summing to 3.5 min.", "Its runs, timed or not, include those on the perfect crystal, and any on an element, but not those behind its hull of competing phases."]}}